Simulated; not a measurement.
{"material": "amorphous SiO₂/largely crystalline HfO₂ with an oxide layer of Be, at 3.6×10¹⁴ cations/cm²", "family": "thinner and thicker dipole layers between amorphous silica and largely crystalline hafnia", "design": {"dopant": "Be", "codopant": null, "share": 50, "cations": 4}, "added_cations_1e14_per_cm2": {"Be": 3.63}, "method": "Learned potentials made this structure. NEP89 quenched the two films, and PET-MAD relaxed them, and then, with every mass set to 25 u, melted the middle of the stack at 5000 K, held it at 3200 K for 4.5 ps, cooled it to 1400 K in 9 ps and then to 100 K, and relaxed it. r²SCAN at 500 eV (PAW, Γ point, dipole correction) then relaxed it for up to 12 steps, towards 0.12 eV/Å. Atoms tagged 0 stayed where the potentials put them, and those tagged 2 moved as one body. The undoped stacks' and crystalline oxides' values were calculated beforehand in the DFT code, with the same PAW files. A threshold shift is the vacuum step of a blank, which is the same stack with a layer of HfO₂, less this stack's. The blank's layer has as many cations as this one. What HSE06 adds to the blank is taken from a blank with eight. No cell was tested for whether bonds still join the silica to the hafnia.", "check_against_measurements": "At this dose the method failed its check. With La, Al and Y, mean shifts from the blank were 0.165 V off, where predicting no shift gives 0.166, though the three came out in the measured order. From the stack with no layer, which wasn't the check's zero, they were 0.05 V off. The measured values were interpolated or scaled from other doses, and the other elements and quantities are unchecked at this one. No measured shift was compared for Be.", "limits": "There is no silicon channel, gate metal or fixed charge, and the layer was put at the interface by hand. The potentials have no explicit long-range electrostatics. PET-MAD's energies favour large dipoles more than r²SCAN's do, so it probably exaggerates differences between layers. The slab's free faces can set its gap. The melt's height is fixed by an assumed volume for each oxide, which the added thickness mostly repeats.", "note": "This is one small glass. Its step scatters from glass to glass by 0.6 to 1.2 V, depending on the layer, so only the mean of many is a prediction. A state's shares are as the DFT code divides it among the atoms, and another division would give other shares.", "zero_of_the_shifts": "The blank only adds HfO₂ to HfO₂, which should shift nothing, yet its vacuum step lies 0.21 ± 0.05 V from that of the stack with no layer, for an unknown cause. So the zero of these shifts is unsure by about that much, and those from the blank were mostly more negative than the measured ones.", "threshold_shift_of_all_cells_V": {"mean": 0.007, "standard_error": 0.064, "cells": 128, "mean_from_the_stack_with_no_layer": 0.22}, "r2SCAN": {"vacuum_step_hafnia_less_silica_eV": -1.525, "slab_gap_eV": 4.117, "highest_filled_state_shares": {"O": 0.96, "Si": 0.0, "Hf": 0.04, "Be": 0.0}, "lowest_empty_state_shares": {"O": 0.38, "Si": 0.0, "Hf": 0.62, "Be": 0.0}, "threshold_shift_V": -0.262, "largest_force_left_eV_per_angstrom": 0.086, "dopants": {"Be": {"effective_coordination_number": 3.06, "oxygen_bond_angstrom": 1.57, "share_of_its_oxygens_on_Si": 0.38, "share_of_its_oxygens_on_Hf": 0.85}}, "Si_O_Si_bridges": 42, "oxygens_on_one_Si": 12, "O_O_bonds": 0}, "structure_from_the_learned_potentials": {"cell_angstrom": [10.5, 10.5, 27.0], "elements": "O O O O O Si Si O Si Si Si Si O O O O O O Si O O O Si O Si Si O Si Si O O O O O O Si O O O O Si O O O O Si Si Si O O O Si Si Si O O O O O O O Si O O O Si O O Si Si O O Hf O O O Hf Hf O O O O Hf O O Hf O O Hf O Hf O O O Hf O O O O O Hf Hf O O O O O O O Hf O O O O O O O Hf Hf Hf Hf O O O O O Hf O O Hf Hf O O Hf Hf O O Hf Hf O Hf Hf O O O O Be O O Be Be Be", "tags": "00011101110100101100001110110011101000110001010010101100001001111000111112211211212111211122221112222112222221121112112221112222221211211211122111111111", "positions_angstrom": [[0.65, 7.372, 8.593], [7.923, 1.244, 8.822], [8.606, 9.774, 5.809], [2.272, 5.122, 13.86], [3.239, 1.235, 10.77], [7.27, 5.637, 9.808], [7.054, 9.508, 6.252], [6.048, 6.318, 10.605], [8.051, 2.897, 9.21], [4.84, 6.384, 11.661], [3.577, 5.791, 7.184], [0.828, 9.923, 11.687], [9.646, 9.429, 8.117], [1.666, 3.479, 5.257], [9.001, 8.196, 10.368], [0.365, 2.667, 7.355], [0.08, 4.418, 12.248], [3.669, 5.314, 11.143], [6.63, 6.561, 6.987], [2.725, 1.775, 6.878], [2.504, 6.864, 6.585], [7.392, 6.573, 8.432], [0.938, 4.217, 13.627], [1.878, 3.287, 10.006], [5.982, 1.143, 12.914], [6.426, 0.661, 8.559], [5.512, 0.681, 9.852], [9.11, 4.241, 11.542], [10.016, 9.482, 6.548], [9.395, 3.806, 5.484], [6.91, 4.007, 9.739], [8.651, 5.573, 10.703], [2.27, 9.599, 12.393], [0.58, 0.2, 6.366], [4.864, 10.444, 12.727], [1.262, 1.297, 7.368], [8.175, 3.65, 7.797], [7.003, 2.709, 5.558], [9.159, 3.031, 10.409], [4.371, 3.275, 9.627], [0.353, 3.848, 6.208], [1.536, 0.612, 8.797], [5.041, 6.431, 7.276], [0.763, 1.023, 11.294], [3.737, 4.37, 6.438], [3.828, 9.166, 12.65], [5.783, 1.675, 5.867], [3.136, 2.977, 5.873], [8.004, 4.007, 12.735], [4.432, 2.27, 5.14], [10.317, 1.316, 18.211], [7.929, 3.869, 6.211], [3.169, 4.375, 9.851], [1.787, 1.61, 10.164], [6.676, 9.743, 7.824], [6.801, 7.912, 6.082], [5.627, 1.62, 7.502], [6.175, 0.134, 5.425], [4.31, 7.942, 11.667], [0.434, 5.36, 6.825], [0.163, 8.031, 6.132], [10.21, 8.494, 9.35], [0.863, 9.117, 10.312], [7.498, 0.615, 12.92], [3.821, 8.479, 14.11], [0.928, 6.899, 7.038], [2.892, 5.455, 8.615], [7.207, 5.324, 6.1], [4.663, 1.917, 10.477], [1.129, 1.35, 14.72], [5.526, 2.261, 11.802], [2.376, 4.776, 16.862], [6.573, 7.636, 14.449], [1.406, 0.11, 19.847], [10.15, 8.215, 21.857], [4.644, 1.621, 16.191], [8.56, 10.039, 14.223], [3.153, 1.526, 20.33], [10.008, 9.442, 12.56], [9.971, 3.798, 17.515], [6.655, 0.156, 21.802], [10.162, 9.021, 18.287], [10.151, 6.775, 20.334], [7.89, 3.606, 15.934], [8.151, 0.711, 16.032], [6.761, 4.279, 14.22], [4.902, 7.889, 20.043], [5.015, 6.953, 15.96], [8.397, 8.256, 17.717], [5.969, 2.21, 14.208], [4.903, 9.362, 21.432], [8.414, 5.361, 19.848], [3.152, 0.157, 21.803], [8.399, 7.887, 20.046], [8.593, 2.149, 17.337], [1.737, 9.75, 17.481], [7.844, 8.279, 13.044], [6.649, 8.215, 21.86], [4.902, 2.641, 20.04], [6.654, 5.406, 21.802], [4.903, 4.112, 21.431], [9.211, 5.201, 16.213], [2.887, 1.929, 18.269], [10.155, 5.406, 21.807], [3.153, 5.407, 21.805], [3.153, 8.217, 21.858], [8.414, 0.109, 19.848], [1.405, 5.359, 19.848], [10.155, 0.155, 21.805], [3.346, 5.725, 15.424], [2.006, 7.623, 15.699], [8.403, 2.638, 20.045], [3.161, 7.23, 18.206], [6.435, 9.608, 14.926], [6.697, 9.336, 17.848], [1.402, 7.888, 20.047], [6.847, 1.665, 18.079], [1.311, 7.808, 17.565], [3.151, 6.777, 20.332], [6.65, 6.776, 20.334], [1.403, 9.362, 21.433], [9.989, 6.633, 17.54], [4.806, 4.245, 15.142], [10.205, 0.703, 14.543], [4.907, 0.114, 19.847], [10.155, 2.965, 21.855], [8.403, 9.361, 21.432], [6.651, 2.966, 21.856], [1.406, 2.638, 20.043], [1.405, 4.111, 21.432], [6.19, 0.299, 16.586], [3.155, 2.966, 21.857], [4.401, 9.648, 16.92], [1.438, 3.309, 17.815], [6.652, 1.528, 20.332], [8.45, 8.342, 15.724], [2.242, 0.086, 14.898], [8.406, 4.111, 21.432], [5.072, 7.898, 17.73], [6.836, 6.899, 18.164], [3.02, 0.616, 16.795], [10.154, 1.525, 20.331], [4.904, 5.362, 19.846], [1.485, 2.059, 16.181], [1.375, 2.624, 13.728], [5.55, 6.096, 13.176], [8.884, 8.482, 11.844], [7.601, 5.938, 15.033], [10.436, 4.702, 14.839], [4.881, 2.715, 15.208], [2.581, 8.872, 14.897], [0.557, 10.342, 18.396]]}, "structure_after_r2SCAN": {"cell_angstrom": [10.5, 10.5, 27.0], "elements": "O O O O O Si Si O Si Si Si Si O O O O O O Si O O O Si O Si Si O Si Si O O O O O O Si O O O O Si O O O O Si Si Si O O O Si Si Si O O O O O O O Si O O O Si O O Si Si O O Hf O O O Hf Hf O O O O Hf O O Hf O O Hf O Hf O O O Hf O O O O O Hf Hf O O O O O O O Hf O O O O O O O Hf Hf Hf Hf O O O O O Hf O O Hf Hf O O Hf Hf O O Hf Hf O Hf Hf O O O O Be O O Be Be Be", "tags": "00011101110100101100001110110011101000110001010010101100001001111000111112211211212111211122221112222112222221121112112221112222221211211211122111111111", "positions_angstrom": [[0.65, 7.372, 8.593], [7.923, 1.244, 8.822], [8.606, 9.774, 5.809], [2.077, 5.068, 13.801], [3.181, 1.226, 10.748], [7.17, 5.611, 9.779], [7.054, 9.508, 6.252], [5.886, 6.267, 10.489], [8.016, 2.893, 9.194], [4.726, 6.322, 11.598], [3.577, 5.791, 7.184], [0.702, 9.902, 11.642], [9.646, 9.429, 8.117], [1.666, 3.479, 5.257], [8.945, 8.118, 10.313], [0.365, 2.667, 7.355], [-0.072, 4.446, 12.21], [3.546, 5.254, 11.141], [6.63, 6.561, 6.987], [2.725, 1.775, 6.878], [2.504, 6.864, 6.585], [7.392, 6.573, 8.432], [0.752, 4.167, 13.579], [1.804, 3.27, 9.988], [5.812, 1.074, 12.841], [6.426, 0.661, 8.559], [5.5, 0.706, 9.846], [8.967, 4.215, 11.538], [10.016, 9.482, 6.548], [9.395, 3.806, 5.484], [6.838, 3.97, 9.696], [8.491, 5.563, 10.744], [2.139, 9.535, 12.31], [0.58, 0.2, 6.366], [4.685, 10.405, 12.641], [1.262, 1.297, 7.368], [8.175, 3.65, 7.797], [7.003, 2.709, 5.558], [9.103, 3.034, 10.395], [4.298, 3.265, 9.574], [0.353, 3.848, 6.208], [1.536, 0.612, 8.797], [5.041, 6.431, 7.276], [0.68, 1.008, 11.27], [3.737, 4.37, 6.438], [3.681, 9.108, 12.595], [5.783, 1.675, 5.867], [3.136, 2.977, 5.873], [7.858, 3.898, 12.699], [4.432, 2.27, 5.14], [9.947, 1.081, 18.039], [7.929, 3.869, 6.211], [3.089, 4.347, 9.828], [1.726, 1.597, 10.162], [6.676, 9.743, 7.824], [6.801, 7.912, 6.082], [5.627, 1.62, 7.502], [6.175, 0.134, 5.425], [4.222, 7.882, 11.646], [0.434, 5.36, 6.825], [0.163, 8.031, 6.132], [10.16, 8.456, 9.324], [0.78, 9.123, 10.267], [7.32, 0.536, 12.775], [3.591, 8.439, 14.053], [0.928, 6.899, 7.038], [2.892, 5.455, 8.615], [7.207, 5.324, 6.1], [4.592, 1.921, 10.434], [0.826, 1.302, 14.578], [5.391, 2.275, 11.8], [2.112, 4.602, 16.754], [6.446, 7.524, 14.354], [1.032, -0.169, 19.653], [9.776, 7.937, 21.663], [4.278, 1.495, 16.001], [8.331, 9.968, 14.101], [2.779, 1.248, 20.136], [9.882, 9.39, 12.498], [9.671, 3.607, 17.442], [6.28, -0.122, 21.608], [9.82, 8.851, 18.102], [9.777, 6.496, 20.139], [7.61, 3.456, 15.845], [7.859, 0.559, 15.916], [6.528, 4.169, 14.111], [4.528, 7.611, 19.849], [4.768, 6.848, 15.82], [8.034, 8.116, 17.609], [5.803, 2.057, 14.189], [4.528, 9.084, 21.238], [8.039, 5.083, 19.653], [2.778, -0.121, 21.609], [8.025, 7.609, 19.851], [8.244, 1.989, 17.23], [1.402, 9.585, 17.29], [7.716, 8.178, 12.94], [6.274, 7.937, 21.666], [4.528, 2.362, 19.846], [6.28, 5.127, 21.608], [4.529, 3.834, 21.236], [8.954, 5.014, 16.142], [2.556, 1.738, 18.111], [9.781, 5.128, 21.613], [2.779, 5.129, 21.611], [2.779, 7.939, 21.664], [8.04, -0.169, 19.653], [1.031, 5.081, 19.654], [9.781, -0.123, 21.611], [3.118, 5.6, 15.384], [1.685, 7.501, 15.526], [8.029, 2.36, 19.851], [2.816, 7.031, 18.0], [6.198, 9.504, 14.728], [6.346, 9.191, 17.633], [1.028, 7.609, 19.852], [6.467, 1.477, 17.906], [0.967, 7.653, 17.383], [2.777, 6.499, 20.138], [6.276, 6.498, 20.139], [1.029, 9.084, 21.238], [9.66, 6.448, 17.477], [4.561, 4.125, 15.005], [9.87, 0.747, 14.376], [4.533, -0.165, 19.653], [9.78, 2.687, 21.66], [8.029, 9.083, 21.238], [6.277, 2.688, 21.662], [1.031, 2.36, 19.849], [1.031, 3.833, 21.238], [5.845, 0.172, 16.372], [2.781, 2.687, 21.662], [4.064, 9.527, 16.745], [1.138, 3.166, 17.705], [6.278, 1.25, 20.137], [8.147, 8.21, 15.612], [1.868, -0.015, 14.733], [8.032, 3.833, 21.238], [4.726, 7.788, 17.582], [6.466, 6.746, 18.009], [2.668, 0.473, 16.604], [9.78, 1.246, 20.136], [4.53, 5.084, 19.652], [1.139, 1.948, 16.062], [1.178, 2.576, 13.625], [5.453, 5.982, 13.074], [8.789, 8.408, 11.78], [7.39, 5.786, 14.957], [10.236, 4.581, 14.801], [4.64, 2.604, 15.084], [2.268, 8.741, 14.725], [0.208, 10.146, 18.186]]}, "run_times": ["melt and quench of 2 cells with the learned potential PET-MAD, 64 runs (152 atoms): 2,042 to 4,110 s each on 4 vCPUs (AMD EPYC, Intel Xeon).", "r²SCAN relaxation, 128 runs (152 atoms): 95 to 919 s each on 16 vCPUs (AMD EPYC, Intel Xeon).", "HSE06 single point, 4 runs (152 atoms): 384 to 696 s each on 16 vCPUs (AMD EPYC, Intel Xeon)."]}